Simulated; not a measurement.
{"formula": "C12H20S6", "space_group": "I4_1/a", "property": "spin–orbit splittings at the band edges", "method": {"name": "r²SCAN with spin–orbit coupling", "program": "dft", "known_error": "In our tests on 11 semiconductors with no atom heavier than tellurium, r²SCAN's split-off energies were typically 5% under the measured ones (in Carrier and Wei, arXiv:cond-mat/0403409), while its gaps are usually too narrow, and its spin splittings have had only one test against measurement (Sakano et al., arXiv:1205.3005)."}, "notes": ["The bands, and so the gap, were made self-consistent with spin–orbit coupling, with no atom moved.", "The crystal has an inversion, which with time reversal keeps every level twofold, so no band's spins are split.", "Coordinates of k are in the reciprocal axes of the conventional cell.", "The remaining notes are on the crystal's structure and ground state.", "In a crystal of molecules, the gap in r²SCAN+rVV10 was typically 35 to 45% narrower than by G₀W₀ in our tests."], "values": {"r²SCAN_gap_without_the_coupling_eV": 3.7, "r²SCAN_gap_with_the_coupling_eV": 3.7, "valence_top_at": "zone-boundary point k = (0, 0, 1)", "conduction_bottom_at": "near k = (0.23, 0.47, 0.03)", "valence_spin_splitting_meV": 0, "valence_spin_splitting_coefficient_α_eV_Å": 0, "conduction_spin_splitting_meV": 0, "conduction_spin_splitting_coefficient_α_eV_Å": 0}, "structure": {"origin_choice": 2, "cell": {"a": 8.858, "c": 20.043}, "sites": [["C", "16f", 0.0971, 0.1206, 0.1746], ["C", "16f", 0.1401, 0.4754, 0.5644], ["C", "16f", 0.1792, 0.0091, 0.2209], ["H", "16f", 0.0612, 0.0445, 0.4069], ["H", "16f", 0.0926, 0.4549, 0.7482], ["H", "16f", 0.0757, 0.4128, 0.5272], ["H", "16f", 0.1436, 0.059, 0.6517], ["H", "16f", 0.1742, 0.5002, -0.0044], ["S", "8e", 0, 0.25, 0.0191], ["S", "16f", 0.0336, 0.9912, 0.8752]], "relaxed_in": "r²SCAN+rVV10", "starting_structure": "a measured one from the Crystallography Open Database"}, "ground_state": {"method": "r²SCAN+rVV10", "program": "dft", "energy_above_hull_meV_per_atom": 104, "magnetic_order": "none"}, "notes_on_the_results": {"notes": ["Without the coupling, neither edge is a threefold level that lies clear of the other bands, so no split-off energy is given."]}, "run_times": {"this_property": ["r²SCAN single point, 2 runs (76 atoms): 5 s (16 k-points) and 14 s (75 k-points) on 16 vCPUs (AMD EPYC).", "r²SCAN single point with band energies, 3 runs (76 atoms, 16 k-points): from 18 s (bands at 51 k-points) to 37 s (bands at 38 k-points) on 16 vCPUs, summing to 82 s.", "r²SCAN+SOC single point with band energies (76 atoms, 16 k-points, with a search for the band edges over many further k-points): 31 s on 16 vCPUs (Intel Xeon).", "Together these used 35 vCPU-minutes."]}}